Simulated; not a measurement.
{"material": "amorphous Hf₀.₇In₀.₃O₁.₈₅ on GaN", "family": "amorphous insulators on GaN and silicon carbide", "design": {"channel": "GaN", "host": "Hf", "guest": "In", "share": 0.3, "nitrogen": 0}, "what": "one cell of amorphous Hf₀.₇In₀.₃O₁.₈₅", "formula": "Hf28In12O74", "method": "Quenched from the melt with the learned potential PET-MAD, which also gave the vibrations, and relaxed with its cell in r²SCAN (our DFT code). The gap with vibrations is from one snapshot, so its difference from the gap at rest is noisy. A gap is at Γ. It passes over one filled level for every 20 anions, and up to as many empty ones that are spread over fewer than ten atoms. The optical permittivity is from r²SCAN in VASP.", "check_against_measurements": {"summary": "Barriers for holes were compared with 18 photoemission values from three groups, mostly of simple oxides on GaN. A change of insulator within one group's values was 0.63 eV off, against 1.03 eV for predicting no change, but among the metal oxides alone it was hardly better than predicting no change. Barriers for electrons failed the same check (1.6 eV off, no better than no change), and oxynitrides, the interface's own dipole and the other properties are unchecked.", "properties": {"barrier for holes": {"bar": "missed, with an error in a change of 0.63 eV, where 0.5 was allowed and predicting no change gives 1.03", "least_change_taken_as_resolved": "0.65 eV"}}, "failed": {"barrier for electrons": "an error in a change of 1.63 eV, against a bar of 0.50 and 1.60 for predicting no change"}}, "known_limit": "Against 12 measured cases on GaN and SiC, ten of this method's conduction edges were within about 0.8 eV, as often high as low. MgO's was about 3 eV too low, and that of an oxide of Al and Ti 1.5 eV too high. So a change in the barrier for electrons between insulators was no better than predicting none.", "caveats": ["By our own rule, a cell is partly crystallised if its cations' strongest Bragg peak is over half a perfect crystal's. Glassy ones have 0.15 to 0.4 of it, and some lie between.", "The hybrid's gaps of these glasses can miss those of real films by about 2 eV either way. Silica's is 9.9 eV against a measured 8.9 (Afanas'ev and Stesmans, 2000), and MgO's barriers on GaN are 2.3 eV for holes and 0.1 for electrons, against a measured 1.2 and 2.8 (Supardan and colleagues, 2019)."], "quench_ps": 14.4, "partly_crystallised": false, "density_g_cm3": 8.08, "optical_permittivity_zz": 4.025, "gap_ev": {"r2scan": 3.205, "hse06": 4.223, "dielectric_dependent_pbe0": 4.953, "dielectric_dependent_pbe0_with_vibrations": 4.66}, "cations": {"Hf": {"anions_around": 6.357, "median_bond_angstrom": 2.094}, "In": {"anions_around": 5.333, "median_bond_angstrom": 2.154}}, "largest_force_left_ev_angstrom": 0.044, "structure_from_learned_potential": {"lattice_angstrom": [[11.591, 0.0, 0.0], [0.0, 11.591, 0.0], [0.0, 0.0, 11.591]], "sites_fractional": [["Hf", 0.7732, 0.3968, 0.3638], ["O", 0.9225, 0.9536, 0.8227], ["O", 0.9953, 0.5896, 0.2151], ["O", 0.0386, 0.2456, 0.8336], ["O", 0.5509, 0.7888, 0.8194], ["O", 0.3923, 0.7635, 0.2647], ["Hf", 0.4251, 0.6847, 0.4463], ["Hf", 0.122, 0.0828, 0.4056], ["O", 0.6993, 0.3272, 0.7685], ["In", 0.662, 0.7748, 0.9683], ["O", 0.305, 0.2478, 0.0657], ["O", 0.9627, 0.0506, 0.3347], ["In", 0.5194, 0.3922, 0.7791], ["In", 0.1802, 0.6971, 0.8836], ["O", 0.8849, 0.5011, 0.0445], ["O", 0.8047, 0.6174, 0.6313], ["O", 0.7513, 0.1108, 0.1801], ["In", 0.9361, 0.1375, 0.1829], ["O", 0.9946, 0.7099, 0.9253], ["O", 0.1495, 0.2504, 0.3602], ["Hf", 0.3151, 0.8988, 0.337], ["Hf", 0.0142, 0.4224, 0.1466], ["O", 0.2564, 0.7369, 0.4434], ["O", 0.5792, 0.7038, 0.3645], ["Hf", 0.1319, 0.9337, 0.114], ["Hf", 0.2773, 0.4703, 0.3085], ["O", 0.7765, 0.2192, 0.3819], ["O", 0.6962, 0.0328, 0.4417], ["O", 0.9483, 0.2782, 0.0746], ["O", 0.1076, 0.4667, 0.9924], ["O", 0.7709, 0.7317, 0.8305], ["O", 0.6514, 0.4122, 0.4956], ["O", 0.2317, 0.6179, 0.222], ["O", 0.2614, 0.1732, 0.5719], ["Hf", 0.4808, 0.9462, 0.1093], ["In", 0.1394, 0.8022, 0.5811], ["O", 0.3093, 0.0803, 0.3569], ["O", 0.8106, 0.5837, 0.3938], ["O", 0.1489, 0.8819, 0.2941], ["Hf", 0.1867, 0.228, 0.7207], ["Hf", 0.0039, 0.0804, 0.8928], ["O", 0.1606, 0.9993, 0.9521], ["In", 0.0736, 0.4297, 0.8088], ["O", 0.232, 0.7862, 0.0395], ["O", 0.5062, 0.7701, 0.068], ["O", 0.6331, 0.9539, 0.9903], ["Hf", 0.8616, 0.0912, 0.4723], ["Hf", 0.7141, 0.6591, 0.2728], ["O", 0.4119, 0.5151, 0.4194], ["O", 0.8804, 0.3907, 0.5167], ["Hf", 0.4927, 0.3474, 0.4618], ["Hf", 0.259, 0.9819, 0.8122], ["Hf", 0.6841, 0.1279, 0.024], ["In", 0.6254, 0.8752, 0.4199], ["O", 0.4038, 0.979, 0.9367], ["Hf", 0.8605, 0.7301, 0.4937], ["O", 0.6794, 0.3071, 0.0324], ["O", 0.94, 0.3675, 0.2995], ["In", 0.4199, 0.1833, 0.9504], ["Hf", 0.1019, 0.708, 0.2969], ["Hf", 0.6305, 0.1343, 0.3143], ["O", 0.7163, 0.8099, 0.5811], ["Hf", 0.2646, 0.2106, 0.23], ["O", 0.8225, 0.1594, 0.9129], ["O", 0.9774, 0.0163, 0.0578], ["O", 0.1898, 0.3816, 0.1787], ["O", 0.3674, 0.3187, 0.3255], ["O", 0.8463, 0.0997, 0.6453], ["O", 0.1414, 0.4861, 0.4051], ["O", 0.4535, 0.3448, 0.6253], ["O", 0.6804, 0.9803, 0.7315], ["O", 0.2138, 0.8209, 0.7499], ["O", 0.5218, 0.1272, 0.1027], ["O", 0.6194, 0.5342, 0.7452], ["O", 0.69, 0.4937, 0.2261], ["O", 0.3119, 0.59, 0.9565], ["Hf", 0.0453, 0.3525, 0.4715], ["O", 0.1083, 0.3637, 0.6326], ["O", 0.0287, 0.7201, 0.4522], ["In", 0.8315, 0.3557, 0.9405], ["In", 0.7245, 0.1562, 0.7552], ["O", 0.0175, 0.1743, 0.5109], ["O", 0.1227, 0.0619, 0.7433], ["O", 0.4439, 0.8977, 0.4635], ["O", 0.4072, 0.4985, 0.145], ["O", 0.2456, 0.3662, 0.8355], ["O", 0.7862, 0.8, 0.3511], ["O", 0.3187, 0.9631, 0.1635], ["O", 0.558, 0.9702, 0.2639], ["O", 0.9586, 0.7756, 0.6597], ["O", 0.4113, 0.9853, 0.6921], ["O", 0.8899, 0.4686, 0.8001], ["Hf", 0.8404, 0.9215, 0.6806], ["Hf", 0.6333, 0.6948, 0.6948], ["O", 0.212, 0.9567, 0.5042], ["O", 0.4939, 0.691, 0.5973], ["O", 0.4592, 0.369, 0.9448], ["O", 0.9042, 0.9248, 0.5182], ["Hf", 0.5319, 0.9614, 0.8139], ["O", 0.0921, 0.6014, 0.7553], ["Hf", 0.278, 0.4189, 0.9999], ["Hf", 0.3811, 0.0635, 0.5318], ["In", 0.7641, 0.4414, 0.6449], ["Hf", 0.9198, 0.6501, 0.7741], ["O", 0.5746, 0.1362, 0.8636], ["O", 0.3151, 0.1525, 0.8116], ["O", 0.7622, 0.7177, 0.1073], ["O", 0.5063, 0.166, 0.4605], ["Hf", 0.3573, 0.6787, 0.1066], ["O", 0.5951, 0.3079, 0.295], ["O", 0.0239, 0.7934, 0.1547], ["In", 0.5605, 0.3975, 0.1352], ["Hf", 0.9262, 0.6709, 0.075], ["O", 0.1332, 0.0961, 0.2042]]}, "structure_after_r2scan": {"lattice_angstrom": [[11.628, -0.036, -0.25], [-0.036, 11.759, 0.118], [-0.25, 0.118, 11.369]], "sites_fractional": [["Hf", 0.7729, 0.3996, 0.3589], ["O", 0.9203, 0.9435, 0.8296], ["O", 0.0051, 0.5837, 0.2082], ["O", 0.0359, 0.2436, 0.8252], ["O", 0.5539, 0.7908, 0.8183], ["O", 0.3929, 0.7715, 0.2694], ["Hf", 0.4225, 0.6777, 0.4449], ["Hf", 0.1306, 0.0976, 0.4288], ["O", 0.7035, 0.3252, 0.7675], ["In", 0.6621, 0.7781, 0.973], ["O", 0.31, 0.249, 0.0668], ["O", 0.9725, 0.0615, 0.3482], ["In", 0.5256, 0.3884, 0.7804], ["In", 0.1782, 0.6961, 0.8825], ["O", 0.8825, 0.498, 0.0384], ["O", 0.7976, 0.6188, 0.6284], ["O", 0.7572, 0.1085, 0.1836], ["In", 0.9429, 0.1308, 0.1826], ["O", 0.9984, 0.7035, 0.9261], ["O", 0.1472, 0.2577, 0.3575], ["Hf", 0.3124, 0.9022, 0.3418], ["Hf", 0.0143, 0.4203, 0.1403], ["O", 0.2566, 0.7347, 0.4477], ["O", 0.5772, 0.7028, 0.3736], ["Hf", 0.1301, 0.9291, 0.1136], ["Hf", 0.2782, 0.4653, 0.3061], ["O", 0.7782, 0.2243, 0.3858], ["O", 0.7025, 0.0349, 0.4442], ["O", 0.9502, 0.2751, 0.0735], ["O", 0.1063, 0.4639, 0.9856], ["O", 0.771, 0.7234, 0.8387], ["O", 0.6543, 0.4144, 0.491], ["O", 0.2403, 0.6185, 0.2269], ["O", 0.2543, 0.1648, 0.5667], ["Hf", 0.4781, 0.9443, 0.1123], ["In", 0.1401, 0.8008, 0.5796], ["O", 0.3089, 0.0834, 0.3615], ["O", 0.8125, 0.5892, 0.3886], ["O", 0.1524, 0.8688, 0.2889], ["Hf", 0.1761, 0.2259, 0.714], ["Hf", 0.0, 0.0771, 0.8867], ["O", 0.1588, 0.9999, 0.9511], ["In", 0.0749, 0.43, 0.7996], ["O", 0.2352, 0.7863, 0.0397], ["O", 0.5093, 0.7696, 0.0764], ["O", 0.6323, 0.9541, 0.9921], ["Hf", 0.8666, 0.0971, 0.4785], ["Hf", 0.7044, 0.6622, 0.2734], ["O", 0.4123, 0.5104, 0.4227], ["O", 0.8832, 0.399, 0.5149], ["Hf", 0.497, 0.3451, 0.4587], ["Hf", 0.2544, 0.983, 0.8113], ["Hf", 0.6857, 0.1278, 0.0234], ["In", 0.6227, 0.8789, 0.4233], ["O", 0.4032, 0.9797, 0.9374], ["Hf", 0.8585, 0.7332, 0.4934], ["O", 0.683, 0.3035, 0.0306], ["O", 0.9362, 0.3744, 0.2964], ["In", 0.4183, 0.1841, 0.9493], ["Hf", 0.1064, 0.6995, 0.3005], ["Hf", 0.6349, 0.1361, 0.3126], ["O", 0.7138, 0.81, 0.5848], ["Hf", 0.2595, 0.209, 0.2288], ["O", 0.8211, 0.1534, 0.9111], ["O", 0.9773, 0.0128, 0.0566], ["O", 0.1907, 0.3791, 0.1729], ["O", 0.3668, 0.3147, 0.3282], ["O", 0.8504, 0.0991, 0.6546], ["O", 0.1417, 0.4935, 0.3972], ["O", 0.4603, 0.3319, 0.6246], ["O", 0.6738, 0.9839, 0.7269], ["O", 0.2115, 0.8226, 0.7508], ["O", 0.5264, 0.1245, 0.1024], ["O", 0.6206, 0.5313, 0.7465], ["O", 0.6827, 0.4987, 0.2217], ["O", 0.3092, 0.5906, 0.9574], ["Hf", 0.0438, 0.3616, 0.4639], ["O", 0.1169, 0.3729, 0.6265], ["O", 0.0254, 0.7217, 0.4522], ["In", 0.8312, 0.3509, 0.9347], ["In", 0.7184, 0.1558, 0.7486], ["O", 0.0218, 0.1877, 0.5259], ["O", 0.1146, 0.0592, 0.7374], ["O", 0.4463, 0.9111, 0.4698], ["O", 0.4054, 0.4968, 0.1466], ["O", 0.2451, 0.363, 0.8347], ["O", 0.7766, 0.8039, 0.3509], ["O", 0.3192, 0.9674, 0.1663], ["O", 0.5612, 0.9735, 0.2669], ["O", 0.9502, 0.7755, 0.6618], ["O", 0.4054, 0.9894, 0.6961], ["O", 0.8919, 0.4663, 0.7945], ["Hf", 0.8349, 0.921, 0.6821], ["Hf", 0.633, 0.6921, 0.6977], ["O", 0.2121, 0.9525, 0.5033], ["O", 0.489, 0.6912, 0.6008], ["O", 0.4623, 0.3703, 0.9477], ["O", 0.9023, 0.9298, 0.5223], ["Hf", 0.5316, 0.9613, 0.8166], ["O", 0.0879, 0.6033, 0.7492], ["Hf", 0.2773, 0.4192, 0.9989], ["Hf", 0.3906, 0.0689, 0.5329], ["In", 0.7661, 0.4431, 0.6429], ["Hf", 0.9173, 0.6476, 0.7745], ["O", 0.5704, 0.1379, 0.8598], ["O", 0.3064, 0.1524, 0.8098], ["O", 0.7638, 0.7153, 0.1113], ["O", 0.5152, 0.167, 0.4626], ["Hf", 0.3586, 0.6783, 0.1104], ["O", 0.5953, 0.3073, 0.2897], ["O", 0.0227, 0.7869, 0.1516], ["In", 0.5602, 0.3963, 0.1255], ["Hf", 0.9238, 0.6672, 0.0733], ["O", 0.1336, 0.0926, 0.2031]]}, "run_times": ["r²SCAN and HSE06 on the channel's crystal in our DFT code (4 atoms): 11 s on 16 vCPUs (Intel Xeon).", "melt, quench and vibrations of the glass with PET-MAD, 6 runs (114 atoms): 968 to 2,428 s each on 4 vCPUs (AMD EPYC, Intel Xeon).", "r²SCAN relaxation of the glass in our DFT code, 6 runs (114 atoms): 215 to 693 s each on 16 vCPUs (AMD EPYC, Intel Xeon).", "levels of the glass in our DFT code, once with HSE06 and twice with dielectric-dependent PBE0, 6 runs (114 atoms): 600 to 2,078 s each on 16 vCPUs (AMD EPYC, Intel Xeon).", "melt and quench of the insulator on the channel with PET-MAD, 10 runs (291 atoms): 812 to 2,088 s each on 16 vCPUs (AMD EPYC, Intel Xeon).", "r²SCAN relaxation of the stack in our DFT code, 10 runs (381 atoms): 445 to 1,617 s each on 16 vCPUs (AMD EPYC, Intel Xeon)."]}